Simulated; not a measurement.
{"formula": "Fe3PdAl4", "space_group": "P2/m", "property": "magnetocrystalline anisotropy and orbital moments", "method": {"name": "r²SCAN with spin–orbit coupling, in the projected form, by second variation, summed by tetrahedra, without the spins' canting", "program": "dft", "known_error": "On 20 ferromagnetic metals in our tests, given their measured structures and orders, it had the measured easy direction for 16 and the anisotropy constant within a factor of two for 10, but another order can reverse its sign. r²SCAN has no unique form for spins that can tilt. On 60 random magnets with small cells, in the DFT code but with smearing, older PAW data and coarser k-meshes, the spin–orbit part in its multicollinear form, which we trust less, differed from the projected form's by a median of 21%, and had the other sign for 6."}, "notes": ["These values belong to the calculated collinear order, which may well not be the real one, and another order would have others.", "Spin–orbit coupling is added to the collinear state by second variation. In r²SCAN the spin moments within atomic spheres are Fe1 ±2.28, Fe2 ±2.29, Pd ±0.03 μB.", "The remaining notes are on the crystal's structure and ground state.", "r²SCAN puts the magnetic metals Cr, Fe and Co too low in energy beside many of their compounds, so one that has been made can seem unstable, most of all where that element is among its competing phases.", "r²SCAN can give a metal moments that are too large, or that the real one lacks, and can choose the wrong order."], "values": {"anisotropy_constant_MJ_per_m3": 0.073, "anisotropy_energy_meV_per_magnetic_atom": 0.016, "easy_axis": "b", "hard_axis": "[0.23 0 1]", "direction_is_clear_of_the_k_point_error": true, "orbital_moments_μB": {"spins along b": {"Fe1": 0.065, "Fe2": 0.049, "Pd": 0.004}, "spins along [1 0 −0.02]": {"Fe1": 0.052, "Fe2": 0.049, "Pd": 0.004}}}, "structure": {"cell": {"a": 4.15, "b": 3.039, "c": 8.285, "beta": 94.22}, "sites": [["Fe", "1a", 0, 0, 0], ["Fe", "2m", 0.4626, 0, 0.2405], ["Pd", "1c", 0, 0, 0.5], ["Al", "1e", 0.5, 0.5, 0], ["Al", "1h", 0.5, 0.5, 0.5], ["Al", "2n", 0.0295, 0.5, 0.7547]], "relaxed_in": "r²SCAN", "starting_structure": "a calculated one from the Alexandria database"}, "ground_state": {"method": "r²SCAN", "program": "dft", "energy_above_hull_meV_per_atom": 40, "magnetic_order": "antiferromagnetic"}, "notes_on_the_results": {"notes": ["In the calculated order, spins are parallel out to 2.66 Å, and opposed in all of the Fe1–Fe1 pairs at 3.04 Å and in all of the Fe2–Fe2 pairs at 3.04 Å. An element's sites are numbered as they come in the structure. The real crystal's pattern can be another.", "The easiest direction is b. Spins along [1 0 −0.02] cost 0.0158 meV per magnetic atom more, and along [0.23 0 1], the hardest, 0.0365. The barrier between the first two is K = 0.073 MJ/m³, to within about 0.014 from the k-points and how they are summed.", "In meV per magnetic atom, the energy along [1 0 −0.02] less that along b is made of +0.0324 from spin–orbit coupling in second variation with smearing, +0.0025 from removing the smearing and −0.0191 from the dipolar fields between the atoms (without a sample's shape). Half the change in each element's spin–orbit energy is Fe +0.0043, Pd +0.0299, Al −0.0018. That splits what two elements cause together equally between them, and would add up to the first part if second order were exact.", "Orbital moments are means over a site's atoms, projected on orthogonalised (Löwdin) atomic orbitals, in second variation, and positive where parallel to the atom's spin.", "The dipolar part is summed over the spin density of the run without spin–orbit coupling. It leaves out each atom's field on itself, taking an atom to be all the points that lie nearest to it. With touching spheres as the atoms, it would be −0.0174 meV per magnetic atom, in place of −0.0191.", "In its projected form, r²SCAN sees the spin density only along the direction that is being tested, so a tilt of the spins away from that direction has no exchange field. Symmetry lets the spins cant when they lie along some of these directions. The projected form leaves out the energy of that canting, which can exceed the whole anisotropy, and reverse its sign.", "The finest k-mesh has 1,440 points. The directions' energies are summed on it by tetrahedra, which have no smearing but converge more slowly with the k-mesh. The density, the spin and orbital moments and the elements' shares have a Gaussian smearing of 0.1 eV. The PAW data and the cutoff, of 561 eV, are the defaults of the DFT code.", "The anisotropy is for 0 K, and includes the dipolar energy. We haven't tested the orbital moments against measurements. The anisotropy belongs to the distorted crystal, and can be quite different in space group Pmmm, with which the relaxation began.", "The remaining notes are on the crystal's structure and ground state.", "The crystal's relaxation began in space group Pmmm with 8 atoms in the primitive cell, and didn't keep that symmetry."]}, "run_times": {"this_property": ["r²SCAN single point (16 atoms, 180 k-points, spin-polarised): 13 s on 8 vCPUs (Intel Xeon).", "NumPy and SciPy, dipolar sum over the spin density: 3 s on 8 vCPUs (Intel Xeon).", "r²SCAN single point with force-theorem magnetic anisotropy, continued from the converged state (16 atoms, 180 k-points, 1,440-point k-mesh for the non-self-consistent bands, spin-polarised): 3.7 min on 8 vCPUs (Intel Xeon).", "Together these used 32 vCPU-minutes."]}}